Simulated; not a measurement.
{"material": "amorphous Hf₀.₈In₀.₂O₁.₉ on GaN", "family": "amorphous insulators on GaN and silicon carbide", "design": {"channel": "GaN", "host": "Hf", "guest": "In", "share": 0.2, "nitrogen": 0}, "what": "one periodic stack of amorphous Hf₀.₈In₀.₂O₁.₉ and GaN(0001), with two interfaces", "formula": "Ga120Hf32In8H18N120O85", "method": "Quenched from the melt with the learned potential PET-MAD, and partly relaxed in r²SCAN with the channel's inner planes held. The barriers use this stack's line-up, HSE06 edges for the channel, and dielectric-dependent PBE0 edges for the vibrating glass. The channel is two mirrored halves, whose backs are capped with hydrogen and face each other across a gap.", "check_against_measurements": {"summary": "Barriers for holes were compared with 18 photoemission values from three groups, mostly of simple oxides on GaN. A change of insulator within one group's values was 0.63 eV off, against 1.03 eV for predicting no change, but among the metal oxides alone it was hardly better than predicting no change. Barriers for electrons failed the same check (1.6 eV off, no better than no change), and oxynitrides, the interface's own dipole and the other properties are unchecked.", "properties": {"barrier for holes": {"bar": "missed, with an error in a change of 0.63 eV, where 0.5 was allowed and predicting no change gives 1.03", "least_change_taken_as_resolved": "0.65 eV"}}, "failed": {"barrier for electrons": "an error in a change of 1.63 eV, against a bar of 0.50 and 1.60 for predicting no change"}}, "known_limit": "Against 12 measured cases on GaN and SiC, ten of this method's conduction edges were within about 0.8 eV, as often high as low. MgO's was about 3 eV too low, and that of an oxide of Al and Ti 1.5 eV too high. So a change in the barrier for electrons between insulators was no better than predicting none.", "caveats": ["By our own rule, a cell is partly crystallised if its cations' strongest Bragg peak is over half a perfect crystal's. Glassy ones have 0.15 to 0.4 of it, and some lie between.", "The hybrid's gaps of these glasses can miss those of real films by about 2 eV either way. Silica's is 9.9 eV against a measured 8.9 (Afanas'ev and Stesmans, 2000), and MgO's barriers on GaN are 2.3 eV for holes and 0.1 for electrons, against a measured 1.2 and 2.8 (Supardan and colleagues, 2019)."], "against_photoemission": "This very pair wasn't compared. In the check's HfO₂ on GaN, the barrier for holes is 0.31 eV above the median of 2 series of measurements (whose values span 1.3 eV). This design may miss by another amount.", "quench_ps": 13.8, "partly_crystallised": false, "strongest_bragg_peak_of_the_cations": 0.233, "barriers_ev": {"electrons": 0.642, "holes": 1.188}, "r2scan_gap_at_one_k_point_ev": 2.407, "largest_force_left_ev_angstrom": 0.083, "structure_from_learned_potential": {"lattice_angstrom": [[9.567, 5.524, 0.0], [-9.567, 5.524, 0.0], [0.0, 0.0, 46.783]], "sites_fractional": [["Ga", 0.998, 0.5021, 0.598], ["Ga", 0.1622, 0.837, 0.6008], ["Ga", 0.0005, 0.0054, 0.5988], ["Ga", 0.1633, 0.3405, 0.5995], ["Ga", 0.3354, 0.673, 0.5986], ["Ga", 0.3338, 0.1729, 0.6004], ["Ga", 0.502, 0.5065, 0.5995], ["Ga", 0.6692, 0.8399, 0.5984], ["Ga", 0.4979, 0.0054, 0.6031], ["Ga", 0.6677, 0.3409, 0.5981], ["Ga", 0.8339, 0.6747, 0.5985], ["Ga", 0.8312, 0.1693, 0.5986], ["N", 0.1672, 0.6721, 0.5864], ["N", 0.3305, 0.0033, 0.5874], ["N", 0.1677, 0.1736, 0.5864], ["N", 0.3336, 0.5043, 0.5863], ["N", 0.5008, 0.8417, 0.5864], ["N", 0.4984, 0.3384, 0.5857], ["N", 0.6664, 0.6719, 0.5849], ["N", 0.835, 0.0047, 0.5853], ["N", 0.6631, 0.17, 0.5865], ["N", 0.8342, 0.5072, 0.5853], ["N", 0.0004, 0.8393, 0.5853], ["N", 0.9974, 0.3359, 0.5847], ["Ga", 0.1669, 0.6678, 0.5444], ["Ga", 0.3334, 0.0004, 0.5452], ["Ga", 0.1672, 0.1677, 0.5445], ["Ga", 0.3335, 0.5003, 0.5444], ["Ga", 0.5003, 0.8353, 0.5446], ["Ga", 0.4993, 0.3338, 0.5442], ["Ga", 0.6666, 0.6672, 0.5438], ["Ga", 0.8338, 0.0005, 0.5439], ["Ga", 0.6655, 0.1663, 0.5446], ["Ga", 0.8335, 0.5009, 0.5438], ["Ga", 0.0005, 0.8341, 0.544], ["Ga", 0.9998, 0.3333, 0.5437], ["N", 0.0, 0.5, 0.5305], ["N", 0.1667, 0.8333, 0.5305], ["N", 0.0, 0.0, 0.5305], ["N", 0.1667, 0.3333, 0.5305], ["N", 0.3333, 0.6667, 0.5305], ["N", 0.3333, 0.1667, 0.5305], ["N", 0.5, 0.5, 0.5305], ["N", 0.6667, 0.8333, 0.5305], ["N", 0.5, 0.0, 0.5305], ["N", 0.6667, 0.3333, 0.5305], ["N", 0.8333, 0.6667, 0.5305], ["N", 0.8333, 0.1667, 0.5305], ["Ga", 0.0, 0.5, 0.4887], ["Ga", 0.1667, 0.8333, 0.4887], ["Ga", 0.0, 0.0, 0.4887], ["Ga", 0.1667, 0.3333, 0.4887], ["Ga", 0.3333, 0.6667, 0.4887], ["Ga", 0.3333, 0.1667, 0.4887], ["Ga", 0.5, 0.5, 0.4887], ["Ga", 0.6667, 0.8333, 0.4887], ["Ga", 0.5, 0.0, 0.4887], ["Ga", 0.6667, 0.3333, 0.4887], ["Ga", 0.8333, 0.6667, 0.4887], ["Ga", 0.8333, 0.1667, 0.4887], ["N", 0.1667, 0.6667, 0.475], ["N", 0.3333, 1.0, 0.475], ["N", 0.1667, 0.1667, 0.475], ["N", 0.3333, 0.5, 0.475], ["N", 0.5, 0.8333, 0.475], ["N", 0.5, 0.3333, 0.475], ["N", 0.6667, 0.6667, 0.475], ["N", 0.8333, 1.0, 0.475], ["N", 0.6667, 0.1667, 0.475], ["N", 0.8333, 0.5, 0.475], ["N", 0.0, 0.8333, 0.475], ["N", 1.0, 0.3333, 0.475], ["Ga", 0.1667, 0.6667, 0.4332], ["Ga", 0.3333, 1.0, 0.4332], ["Ga", 0.1667, 0.1667, 0.4332], ["Ga", 0.3333, 0.5, 0.4332], ["Ga", 0.5, 0.8333, 0.4332], ["Ga", 0.5, 0.3333, 0.4332], ["Ga", 0.6667, 0.6667, 0.4332], ["Ga", 0.8333, 1.0, 0.4332], ["Ga", 0.6667, 0.1667, 0.4332], ["Ga", 0.8333, 0.5, 0.4332], ["Ga", 0.0, 0.8333, 0.4332], ["Ga", 1.0, 0.3333, 0.4332], ["N", 0.0, 0.5, 0.4195], ["N", 0.1667, 0.8333, 0.4195], ["N", 0.0, 0.0, 0.4195], ["N", 0.1667, 0.3333, 0.4195], ["N", 0.3333, 0.6667, 0.4195], ["N", 0.3333, 0.1667, 0.4195], ["N", 0.5, 0.5, 0.4195], ["N", 0.6667, 0.8333, 0.4195], ["N", 0.5, 0.0, 0.4195], ["N", 0.6667, 0.3333, 0.4195], ["N", 0.8333, 0.6667, 0.4195], ["N", 0.8333, 0.1667, 0.4195], ["Ga", 0.0, 0.5, 0.3777], ["Ga", 0.1667, 0.8333, 0.3777], ["Ga", 0.0, 0.0, 0.3777], ["Ga", 0.1667, 0.3333, 0.3777], ["Ga", 0.3333, 0.6667, 0.3777], ["Ga", 0.3333, 0.1667, 0.3777], ["Ga", 0.5, 0.5, 0.3777], ["Ga", 0.6667, 0.8333, 0.3777], ["Ga", 0.5, 0.0, 0.3777], ["Ga", 0.6667, 0.3333, 0.3777], ["Ga", 0.8333, 0.6667, 0.3777], ["Ga", 0.8333, 0.1667, 0.3777], ["N", 0.1667, 0.6667, 0.364], ["N", 0.3333, 1.0, 0.364], ["N", 0.1667, 0.1667, 0.364], ["N", 0.3333, 0.5, 0.364], ["N", 0.5, 0.8333, 0.364], ["N", 0.5, 0.3333, 0.364], ["N", 0.6667, 0.6667, 0.364], ["N", 0.8333, 1.0, 0.364], ["N", 0.6667, 0.1667, 0.364], ["N", 0.8333, 0.5, 0.364], ["N", 0.0, 0.8333, 0.364], ["N", 1.0, 0.3333, 0.364], ["H", 0.3333, 1.0, 0.3422], ["H", 0.1667, 0.1667, 0.3422], ["H", 0.3333, 0.5, 0.3422], ["H", 0.5, 0.8333, 0.3422], ["H", 0.6667, 0.6667, 0.3422], ["H", 0.6667, 0.1667, 0.3422], ["H", 0.8333, 0.5, 0.3422], ["H", 0.0, 0.8333, 0.3422], ["H", 1.0, 0.3333, 0.3422], ["Ga", 0.9978, 0.4961, 0.0022], ["Ga", 0.1624, 0.8279, 0.9997], ["Ga", 0.9971, 0.9991, 0.0006], ["Ga", 0.1657, 0.3287, 0.0005], ["Ga", 0.3308, 0.6628, 0.9996], ["Ga", 0.328, 0.1639, 0.9999], ["Ga", 0.4975, 0.4989, 0.9998], ["Ga", 0.6603, 0.8348, 0.9991], ["Ga", 0.4979, 0.9972, 0.002], ["Ga", 0.6637, 0.3322, 0.0001], ["Ga", 0.8325, 0.6659, 0.9998], ["Ga", 0.828, 0.163, 0.0011], ["N", 0.1654, 0.6642, 0.014], ["N", 0.3286, 0.9965, 0.0132], ["N", 0.1632, 0.1626, 0.0145], ["N", 0.3308, 0.4961, 0.0139], ["N", 0.4959, 0.8295, 0.0145], ["N", 0.4952, 0.3308, 0.0136], ["N", 0.6662, 0.6687, 0.0125], ["N", 0.8282, 0.9971, 0.0141], ["N", 0.6637, 0.1668, 0.0144], ["N", 0.8314, 0.5002, 0.014], ["N", 0.9982, 0.831, 0.0136], ["N", 0.9978, 0.3288, 0.0139], ["Ga", 0.1674, 0.667, 0.0555], ["Ga", 0.3324, 0.9996, 0.0552], ["Ga", 0.1665, 0.1662, 0.0557], ["Ga", 0.3332, 0.4995, 0.0553], ["Ga", 0.4998, 0.8324, 0.0557], ["Ga", 0.4992, 0.333, 0.0552], ["Ga", 0.6669, 0.6673, 0.0549], ["Ga", 0.8325, 0.9993, 0.0555], ["Ga", 0.6666, 0.1671, 0.0558], ["Ga", 0.8329, 0.5003, 0.0556], ["Ga", 0.0, 0.833, 0.0553], ["Ga", 0.0001, 0.3324, 0.0556], ["N", 0.0, 0.5, 0.0692], ["N", 0.1667, 0.8333, 0.0692], ["N", 0.0, 0.0, 0.0692], ["N", 0.1667, 0.3333, 0.0692], ["N", 0.3333, 0.6667, 0.0692], ["N", 0.3333, 0.1667, 0.0692], ["N", 0.5, 0.5, 0.0692], ["N", 0.6667, 0.8333, 0.0692], ["N", 0.5, 0.0, 0.0692], ["N", 0.6667, 0.3333, 0.0692], ["N", 0.8333, 0.6667, 0.0692], ["N", 0.8333, 0.1667, 0.0692], ["Ga", 0.0, 0.5, 0.111], ["Ga", 0.1667, 0.8333, 0.111], ["Ga", 0.0, 0.0, 0.111], ["Ga", 0.1667, 0.3333, 0.111], ["Ga", 0.3333, 0.6667, 0.111], ["Ga", 0.3333, 0.1667, 0.111], ["Ga", 0.5, 0.5, 0.111], ["Ga", 0.6667, 0.8333, 0.111], ["Ga", 0.5, 0.0, 0.111], ["Ga", 0.6667, 0.3333, 0.111], ["Ga", 0.8333, 0.6667, 0.111], ["Ga", 0.8333, 0.1667, 0.111], ["N", 0.1667, 0.6667, 0.1247], ["N", 0.3333, 1.0, 0.1247], ["N", 0.1667, 0.1667, 0.1247], ["N", 0.3333, 0.5, 0.1247], ["N", 0.5, 0.8333, 0.1247], ["N", 0.5, 0.3333, 0.1247], ["N", 0.6667, 0.6667, 0.1247], ["N", 0.8333, 1.0, 0.1247], ["N", 0.6667, 0.1667, 0.1247], ["N", 0.8333, 0.5, 0.1247], ["N", 0.0, 0.8333, 0.1247], ["N", 1.0, 0.3333, 0.1247], ["Ga", 0.1667, 0.6667, 0.1665], ["Ga", 0.3333, 1.0, 0.1665], ["Ga", 0.1667, 0.1667, 0.1665], ["Ga", 0.3333, 0.5, 0.1665], ["Ga", 0.5, 0.8333, 0.1665], ["Ga", 0.5, 0.3333, 0.1665], ["Ga", 0.6667, 0.6667, 0.1665], ["Ga", 0.8333, 1.0, 0.1665], ["Ga", 0.6667, 0.1667, 0.1665], ["Ga", 0.8333, 0.5, 0.1665], ["Ga", 0.0, 0.8333, 0.1665], ["Ga", 1.0, 0.3333, 0.1665], ["N", 0.0, 0.5, 0.1802], ["N", 0.1667, 0.8333, 0.1802], ["N", 0.0, 0.0, 0.1802], ["N", 0.1667, 0.3333, 0.1802], ["N", 0.3333, 0.6667, 0.1802], ["N", 0.3333, 0.1667, 0.1802], ["N", 0.5, 0.5, 0.1802], ["N", 0.6667, 0.8333, 0.1802], ["N", 0.5, 0.0, 0.1802], ["N", 0.6667, 0.3333, 0.1802], ["N", 0.8333, 0.6667, 0.1802], ["N", 0.8333, 0.1667, 0.1802], ["Ga", 0.0, 0.5, 0.2221], ["Ga", 0.1667, 0.8333, 0.2221], ["Ga", 0.0, 0.0, 0.2221], ["Ga", 0.1667, 0.3333, 0.2221], ["Ga", 0.3333, 0.6667, 0.2221], ["Ga", 0.3333, 0.1667, 0.2221], ["Ga", 0.5, 0.5, 0.2221], ["Ga", 0.6667, 0.8333, 0.2221], ["Ga", 0.5, 0.0, 0.2221], ["Ga", 0.6667, 0.3333, 0.2221], ["Ga", 0.8333, 0.6667, 0.2221], ["Ga", 0.8333, 0.1667, 0.2221], ["N", 0.1667, 0.6667, 0.2357], ["N", 0.3333, 1.0, 0.2357], ["N", 0.1667, 0.1667, 0.2357], ["N", 0.3333, 0.5, 0.2357], ["N", 0.5, 0.8333, 0.2357], ["N", 0.5, 0.3333, 0.2357], ["N", 0.6667, 0.6667, 0.2357], ["N", 0.8333, 1.0, 0.2357], ["N", 0.6667, 0.1667, 0.2357], ["N", 0.8333, 0.5, 0.2357], ["N", 0.0, 0.8333, 0.2357], ["N", 1.0, 0.3333, 0.2357], ["H", 0.3333, 1.0, 0.2575], ["H", 0.1667, 0.1667, 0.2575], ["H", 0.3333, 0.5, 0.2575], ["H", 0.5, 0.8333, 0.2575], ["H", 0.6667, 0.6667, 0.2575], ["H", 0.6667, 0.1667, 0.2575], ["H", 0.8333, 0.5, 0.2575], ["H", 0.0, 0.8333, 0.2575], ["H", 1.0, 0.3333, 0.2575], ["O", 0.2955, 0.5494, 0.7504], ["O", 0.5295, 0.5421, 0.6389], ["O", 0.9091, 0.7882, 0.8519], ["O", 0.4359, 0.2302, 0.8037], ["O", 0.8143, 0.5121, 0.9123], ["Hf", 0.6852, 0.5255, 0.6621], ["O", 0.8473, 0.4627, 0.7341], ["O", 0.1253, 0.8115, 0.6402], ["O", 0.9973, 0.4889, 0.9627], ["O", 0.749, 0.944, 0.9078], ["O", 0.8733, 0.6438, 0.6884], ["Hf", 0.9148, 0.9284, 0.8177], ["O", 0.0533, 0.5051, 0.6919], ["O", 0.2391, 0.0504, 0.9036], ["Hf", 0.1595, 0.353, 0.7724], ["O", 0.211, 0.7845, 0.6961], ["In", 0.5102, 0.1852, 0.6618], ["Hf", 0.3684, 0.9077, 0.8298], ["Hf", 0.4411, 0.6244, 0.9305], ["O", 0.9328, 0.8648, 0.9027], ["Hf", 0.4056, 0.5058, 0.7184], ["O", 0.5595, 0.2777, 0.7542], ["O", 0.5576, 0.0561, 0.7976], ["O", 0.156, 0.3023, 0.9614], ["O", 0.4845, 0.0116, 0.6424], ["O", 0.3752, 0.2813, 0.8598], ["O", 0.2576, 0.0344, 0.7495], ["O", 0.108, 0.7443, 0.9029], ["Hf", 0.2812, 0.6965, 0.7743], ["In", 0.3279, 0.9862, 0.9403], ["O", 0.5854, 0.889, 0.6862], ["O", 0.5854, 0.5618, 0.7432], ["In", 0.9974, 0.315, 0.9393], ["Hf", 0.416, 0.8704, 0.7058], ["O", 0.5542, 0.6487, 0.8586], ["O", 0.154, 0.8095, 0.9594], ["Hf", 0.2492, 0.2442, 0.9283], ["O", 0.1188, 0.699, 0.7559], ["O", 0.8375, 0.8688, 0.6886], ["Hf", 0.7409, 0.7693, 0.8754], ["O", 0.1087, 0.0363, 0.7977], ["O", 0.6617, 0.3657, 0.637], ["O", 0.6513, 0.3214, 0.8682], ["Hf", 0.9621, 0.3286, 0.6657], ["In", 0.764, 0.7138, 0.7212], ["O", 0.8432, 0.6736, 0.9579], ["O", 0.3779, 0.6503, 0.6967], ["O", 0.7821, 0.2373, 0.6878], ["O", 0.2152, 0.7754, 0.8549], ["O", 0.3434, 0.6774, 0.6389], ["Hf", 0.9105, 0.1038, 0.8801], ["Hf", 0.4956, 0.4012, 0.7757], ["Hf", 0.6575, 0.0388, 0.9333], ["Hf", 0.175, 0.1979, 0.6621], ["O", 0.9979, 0.1792, 0.6818], ["Hf", 0.4101, 0.5688, 0.8298], ["O", 0.3025, 0.1457, 0.9605], ["O", 0.7857, 0.9385, 0.8529], ["O", 0.3417, 0.6511, 0.9614], ["Hf", 0.0881, 0.8643, 0.7716], ["O", 0.2785, 0.888, 0.7912], ["O", 0.4845, 0.0747, 0.7123], ["Hf", 0.6954, 0.2825, 0.7206], ["O", 0.3694, 0.7042, 0.9005], ["O", 0.0563, 0.2041, 0.745], ["Hf", 0.5143, 0.703, 0.6616], ["O", 0.4669, 0.3029, 0.9153], ["O", 0.9708, 0.98, 0.9622], ["O", 0.651, 0.661, 0.915], ["Hf", 0.4529, 0.0651, 0.7603], ["Hf", 0.7726, 0.1292, 0.7862], ["Hf", 0.8236, 0.8432, 0.939], ["O", 0.2097, 0.5009, 0.8496], ["O", 0.969, 0.7934, 0.735], ["Hf", 0.2431, 0.1794, 0.8289], ["O", 0.9164, 0.7809, 0.7938], ["In", 0.6081, 0.242, 0.8256], ["O", 0.6996, 0.1402, 0.7487], ["O", 0.8313, 0.6897, 0.6378], ["O", 0.8023, 0.311, 0.8092], ["Hf", 0.0094, 0.6274, 0.7185], ["O", 0.5024, 0.0584, 0.9115], ["O", 0.1453, 0.336, 0.639], ["O", 0.0585, 0.1891, 0.9104], ["O", 0.7875, 0.9639, 0.7937], ["O", 0.5393, 0.5513, 0.8031], ["O", 0.0159, 0.0087, 0.6387], ["O", 0.9848, 0.2459, 0.7982], ["O", 0.3301, 0.3404, 0.7513], ["In", 0.1815, 0.1428, 0.7259], ["O", 0.0382, 0.4821, 0.9098], ["Hf", 0.6291, 0.4622, 0.9343], ["O", 0.5129, 0.5131, 0.9604], ["Hf", 0.0958, 0.8806, 0.8756], ["O", 0.0548, 0.0862, 0.8516], ["O", 0.0014, 0.4905, 0.637], ["Hf", 0.9899, 0.8528, 0.6659], ["O", 0.5084, 0.0649, 0.8529], ["O", 0.3926, 0.7351, 0.8132], ["O", 0.3376, 0.1936, 0.6404], ["O", 0.666, 0.3558, 0.9619], ["O", 0.6701, 0.8498, 0.6376], ["Hf", 0.8402, 0.3803, 0.8845], ["Hf", 0.1885, 0.6186, 0.8811], ["O", 0.814, 0.1609, 0.9615], ["In", 0.1659, 0.6604, 0.6588], ["O", 0.2934, 0.3264, 0.6953], ["Hf", 0.0079, 0.4041, 0.8265], ["O", 0.9709, 0.5172, 0.8557], ["O", 0.9135, 0.2586, 0.8586], ["O", 0.2571, 0.0115, 0.8467], ["O", 0.3193, 0.4378, 0.916], ["O", 0.6563, 0.8511, 0.9583], ["O", 0.5878, 0.6053, 0.6899], ["O", 0.2762, 0.36, 0.8075], ["O", 0.1324, 0.5134, 0.7927], ["O", 0.4993, 0.9928, 0.9629], ["Hf", 0.4397, 0.1669, 0.8818], ["O", 0.8332, 0.1713, 0.6374], ["Hf", 0.9945, 0.6316, 0.9369], ["In", 0.7871, 0.016, 0.6697], ["O", 0.6023, 0.3537, 0.6906], ["O", 0.1393, 0.0261, 0.6877], ["O", 0.8078, 0.2071, 0.9083], ["O", 0.4228, 0.8614, 0.7479]]}, "structure_after_r2scan": {"lattice_angstrom": [[9.567, 5.524, 0.0], [-9.567, 5.524, 0.0], [0.0, 0.0, 46.783]], "sites_fractional": [["Ga", 0.9994, 0.4999, 0.5981], ["Ga", 0.1643, 0.835, 0.6007], ["Ga", 0.0028, 0.0038, 0.5988], ["Ga", 0.1654, 0.3386, 0.5995], ["Ga", 0.3376, 0.6716, 0.5983], ["Ga", 0.3366, 0.1712, 0.6002], ["Ga", 0.5039, 0.5047, 0.5993], ["Ga", 0.6711, 0.839, 0.5986], ["Ga", 0.4999, 0.0034, 0.6029], ["Ga", 0.6692, 0.3384, 0.5982], ["Ga", 0.8354, 0.6731, 0.5986], ["Ga", 0.8334, 0.1681, 0.5985], ["N", 0.1688, 0.6701, 0.5864], ["N", 0.3324, 0.0016, 0.5873], ["N", 0.1699, 0.1723, 0.5864], ["N", 0.3354, 0.5029, 0.5863], ["N", 0.503, 0.8402, 0.5863], ["N", 0.5007, 0.3371, 0.5856], ["N", 0.6683, 0.6711, 0.585], ["N", 0.8371, 0.0034, 0.5854], ["N", 0.6653, 0.1685, 0.5864], ["N", 0.8358, 0.5056, 0.5854], ["N", 0.0021, 0.8376, 0.5854], ["N", 0.9998, 0.3345, 0.5847], ["Ga", 0.167, 0.6676, 0.5444], ["Ga", 0.3335, 0.0001, 0.5452], ["Ga", 0.1675, 0.1676, 0.5446], ["Ga", 0.3336, 0.5001, 0.5443], ["Ga", 0.5007, 0.8352, 0.5446], ["Ga", 0.4996, 0.3337, 0.5442], ["Ga", 0.6669, 0.6672, 0.5439], ["Ga", 0.834, 0.0003, 0.544], ["Ga", 0.6657, 0.1661, 0.5446], ["Ga", 0.8336, 0.5008, 0.5439], ["Ga", 0.0006, 0.8339, 0.5441], ["Ga", 0.0, 0.3332, 0.5437], ["N", 0.0, 0.5, 0.5305], ["N", 0.1667, 0.8333, 0.5305], ["N", 0.0, 0.0, 0.5305], ["N", 0.1667, 0.3333, 0.5305], ["N", 0.3333, 0.6667, 0.5305], ["N", 0.3333, 0.1667, 0.5305], ["N", 0.5, 0.5, 0.5305], ["N", 0.6667, 0.8333, 0.5305], ["N", 0.5, 0.0, 0.5305], ["N", 0.6667, 0.3333, 0.5305], ["N", 0.8333, 0.6667, 0.5305], ["N", 0.8333, 0.1667, 0.5305], ["Ga", 0.0, 0.5, 0.4887], ["Ga", 0.1667, 0.8333, 0.4887], ["Ga", 0.0, 0.0, 0.4887], ["Ga", 0.1667, 0.3333, 0.4887], ["Ga", 0.3333, 0.6667, 0.4887], ["Ga", 0.3333, 0.1667, 0.4887], ["Ga", 0.5, 0.5, 0.4887], ["Ga", 0.6667, 0.8333, 0.4887], ["Ga", 0.5, 0.0, 0.4887], ["Ga", 0.6667, 0.3333, 0.4887], ["Ga", 0.8333, 0.6667, 0.4887], ["Ga", 0.8333, 0.1667, 0.4887], ["N", 0.1667, 0.6667, 0.475], ["N", 0.3333, 1.0, 0.475], ["N", 0.1667, 0.1667, 0.475], ["N", 0.3333, 0.5, 0.475], ["N", 0.5, 0.8333, 0.475], ["N", 0.5, 0.3333, 0.475], ["N", 0.6667, 0.6667, 0.475], ["N", 0.8333, 1.0, 0.475], ["N", 0.6667, 0.1667, 0.475], ["N", 0.8333, 0.5, 0.475], ["N", 0.0, 0.8333, 0.475], ["N", 1.0, 0.3333, 0.475], ["Ga", 0.1667, 0.6667, 0.4332], ["Ga", 0.3333, 1.0, 0.4332], ["Ga", 0.1667, 0.1667, 0.4332], ["Ga", 0.3333, 0.5, 0.4332], ["Ga", 0.5, 0.8333, 0.4332], ["Ga", 0.5, 0.3333, 0.4332], ["Ga", 0.6667, 0.6667, 0.4332], ["Ga", 0.8333, 1.0, 0.4332], ["Ga", 0.6667, 0.1667, 0.4332], ["Ga", 0.8333, 0.5, 0.4332], ["Ga", 0.0, 0.8333, 0.4332], ["Ga", 1.0, 0.3333, 0.4332], ["N", 0.0, 0.5, 0.4195], ["N", 0.1667, 0.8333, 0.4195], ["N", 0.0, 0.0, 0.4195], ["N", 0.1667, 0.3333, 0.4195], ["N", 0.3333, 0.6667, 0.4195], ["N", 0.3333, 0.1667, 0.4195], ["N", 0.5, 0.5, 0.4195], ["N", 0.6667, 0.8333, 0.4195], ["N", 0.5, 0.0, 0.4195], ["N", 0.6667, 0.3333, 0.4195], ["N", 0.8333, 0.6667, 0.4195], ["N", 0.8333, 0.1667, 0.4195], ["Ga", 0.0, 0.5, 0.3777], ["Ga", 0.1667, 0.8333, 0.3777], ["Ga", 0.0, 0.0, 0.3777], ["Ga", 0.1667, 0.3333, 0.3777], ["Ga", 0.3333, 0.6667, 0.3777], ["Ga", 0.3333, 0.1667, 0.3777], ["Ga", 0.5, 0.5, 0.3777], ["Ga", 0.6667, 0.8333, 0.3777], ["Ga", 0.5, 0.0, 0.3777], ["Ga", 0.6667, 0.3333, 0.3777], ["Ga", 0.8333, 0.6667, 0.3777], ["Ga", 0.8333, 0.1667, 0.3777], ["N", 0.1667, 0.6667, 0.364], ["N", 0.3333, 1.0, 0.364], ["N", 0.1667, 0.1667, 0.364], ["N", 0.3333, 0.5, 0.364], ["N", 0.5, 0.8333, 0.364], ["N", 0.5, 0.3333, 0.364], ["N", 0.6667, 0.6667, 0.364], ["N", 0.8333, 1.0, 0.364], ["N", 0.6667, 0.1667, 0.364], ["N", 0.8333, 0.5, 0.364], ["N", 0.0, 0.8333, 0.364], ["N", 1.0, 0.3333, 0.364], ["H", 0.3333, 1.0, 0.3422], ["H", 0.1667, 0.1667, 0.3422], ["H", 0.3333, 0.5, 0.3422], ["H", 0.5, 0.8333, 0.3422], ["H", 0.6667, 0.6667, 0.3422], ["H", 0.6667, 0.1667, 0.3422], ["H", 0.8333, 0.5, 0.3422], ["H", 0.0, 0.8333, 0.3422], ["H", 1.0, 0.3333, 0.3422], ["Ga", 0.9993, 0.4948, 0.0023], ["Ga", 0.164, 0.8269, 0.9998], ["Ga", 0.9982, 0.9974, 0.0007], ["Ga", 0.1679, 0.3279, 0.0011], ["Ga", 0.3327, 0.662, 0.9999], ["Ga", 0.3297, 0.1619, 0.9995], ["Ga", 0.499, 0.4973, 0.0001], ["Ga", 0.6623, 0.8329, 0.9989], ["Ga", 0.4998, 0.9955, 0.0017], ["Ga", 0.6649, 0.3308, 0.0004], ["Ga", 0.8343, 0.6643, 1.0], ["Ga", 0.8296, 0.1619, 0.0016], ["N", 0.1669, 0.6632, 0.014], ["N", 0.3307, 0.9953, 0.0131], ["N", 0.1651, 0.161, 0.0144], ["N", 0.3328, 0.4954, 0.0141], ["N", 0.4984, 0.8285, 0.0145], ["N", 0.4962, 0.3293, 0.0136], ["N", 0.6679, 0.6672, 0.0125], ["N", 0.8295, 0.9956, 0.0141], ["N", 0.6649, 0.1653, 0.0144], ["N", 0.8329, 0.4988, 0.0141], ["N", 0.9997, 0.8297, 0.0137], ["N", 0.9997, 0.3277, 0.014], ["Ga", 0.1675, 0.6669, 0.0555], ["Ga", 0.3327, 0.9996, 0.0552], ["Ga", 0.1667, 0.1659, 0.0557], ["Ga", 0.3335, 0.4996, 0.0555], ["Ga", 0.5001, 0.8324, 0.0557], ["Ga", 0.4991, 0.3327, 0.0552], ["Ga", 0.6671, 0.6673, 0.0549], ["Ga", 0.8325, 0.9989, 0.0555], ["Ga", 0.6665, 0.1669, 0.0558], ["Ga", 0.833, 0.5002, 0.0557], ["Ga", 0.0001, 0.8328, 0.0553], ["Ga", 0.0002, 0.3324, 0.0558], ["N", 0.0, 0.5, 0.0692], ["N", 0.1667, 0.8333, 0.0692], ["N", 0.0, 0.0, 0.0692], ["N", 0.1667, 0.3333, 0.0692], ["N", 0.3333, 0.6667, 0.0692], ["N", 0.3333, 0.1667, 0.0692], ["N", 0.5, 0.5, 0.0692], ["N", 0.6667, 0.8333, 0.0692], ["N", 0.5, 0.0, 0.0692], ["N", 0.6667, 0.3333, 0.0692], ["N", 0.8333, 0.6667, 0.0692], ["N", 0.8333, 0.1667, 0.0692], ["Ga", 0.0, 0.5, 0.111], ["Ga", 0.1667, 0.8333, 0.111], ["Ga", 0.0, 0.0, 0.111], ["Ga", 0.1667, 0.3333, 0.111], ["Ga", 0.3333, 0.6667, 0.111], ["Ga", 0.3333, 0.1667, 0.111], ["Ga", 0.5, 0.5, 0.111], ["Ga", 0.6667, 0.8333, 0.111], ["Ga", 0.5, 0.0, 0.111], ["Ga", 0.6667, 0.3333, 0.111], ["Ga", 0.8333, 0.6667, 0.111], ["Ga", 0.8333, 0.1667, 0.111], ["N", 0.1667, 0.6667, 0.1247], ["N", 0.3333, 1.0, 0.1247], ["N", 0.1667, 0.1667, 0.1247], ["N", 0.3333, 0.5, 0.1247], ["N", 0.5, 0.8333, 0.1247], ["N", 0.5, 0.3333, 0.1247], ["N", 0.6667, 0.6667, 0.1247], ["N", 0.8333, 1.0, 0.1247], ["N", 0.6667, 0.1667, 0.1247], ["N", 0.8333, 0.5, 0.1247], ["N", 0.0, 0.8333, 0.1247], ["N", 1.0, 0.3333, 0.1247], ["Ga", 0.1667, 0.6667, 0.1665], ["Ga", 0.3333, 1.0, 0.1665], ["Ga", 0.1667, 0.1667, 0.1665], ["Ga", 0.3333, 0.5, 0.1665], ["Ga", 0.5, 0.8333, 0.1665], ["Ga", 0.5, 0.3333, 0.1665], ["Ga", 0.6667, 0.6667, 0.1665], ["Ga", 0.8333, 1.0, 0.1665], ["Ga", 0.6667, 0.1667, 0.1665], ["Ga", 0.8333, 0.5, 0.1665], ["Ga", 0.0, 0.8333, 0.1665], ["Ga", 1.0, 0.3333, 0.1665], ["N", 0.0, 0.5, 0.1802], ["N", 0.1667, 0.8333, 0.1802], ["N", 0.0, 0.0, 0.1802], ["N", 0.1667, 0.3333, 0.1802], ["N", 0.3333, 0.6667, 0.1802], ["N", 0.3333, 0.1667, 0.1802], ["N", 0.5, 0.5, 0.1802], ["N", 0.6667, 0.8333, 0.1802], ["N", 0.5, 0.0, 0.1802], ["N", 0.6667, 0.3333, 0.1802], ["N", 0.8333, 0.6667, 0.1802], ["N", 0.8333, 0.1667, 0.1802], ["Ga", 0.0, 0.5, 0.2221], ["Ga", 0.1667, 0.8333, 0.2221], ["Ga", 0.0, 0.0, 0.2221], ["Ga", 0.1667, 0.3333, 0.2221], ["Ga", 0.3333, 0.6667, 0.2221], ["Ga", 0.3333, 0.1667, 0.2221], ["Ga", 0.5, 0.5, 0.2221], ["Ga", 0.6667, 0.8333, 0.2221], ["Ga", 0.5, 0.0, 0.2221], ["Ga", 0.6667, 0.3333, 0.2221], ["Ga", 0.8333, 0.6667, 0.2221], ["Ga", 0.8333, 0.1667, 0.2221], ["N", 0.1667, 0.6667, 0.2357], ["N", 0.3333, 1.0, 0.2357], ["N", 0.1667, 0.1667, 0.2357], ["N", 0.3333, 0.5, 0.2357], ["N", 0.5, 0.8333, 0.2357], ["N", 0.5, 0.3333, 0.2357], ["N", 0.6667, 0.6667, 0.2357], ["N", 0.8333, 1.0, 0.2357], ["N", 0.6667, 0.1667, 0.2357], ["N", 0.8333, 0.5, 0.2357], ["N", 0.0, 0.8333, 0.2357], ["N", 1.0, 0.3333, 0.2357], ["H", 0.3333, 1.0, 0.2575], ["H", 0.1667, 0.1667, 0.2575], ["H", 0.3333, 0.5, 0.2575], ["H", 0.5, 0.8333, 0.2575], ["H", 0.6667, 0.6667, 0.2575], ["H", 0.6667, 0.1667, 0.2575], ["H", 0.8333, 0.5, 0.2575], ["H", 0.0, 0.8333, 0.2575], ["H", 1.0, 0.3333, 0.2575], ["O", 0.3021, 0.5457, 0.7504], ["O", 0.5326, 0.5374, 0.6386], ["O", 0.9115, 0.7812, 0.8516], ["O", 0.4356, 0.2129, 0.7998], ["O", 0.8205, 0.5064, 0.9127], ["Hf", 0.6892, 0.5204, 0.6617], ["O", 0.8553, 0.4504, 0.7341], ["O", 0.1293, 0.8071, 0.64], ["O", 0.9994, 0.4851, 0.9629], ["O", 0.7621, 0.9422, 0.9081], ["O", 0.8772, 0.6392, 0.6886], ["Hf", 0.921, 0.9239, 0.8171], ["O", 0.0563, 0.4983, 0.6917], ["O", 0.2533, 0.0347, 0.9011], ["Hf", 0.1637, 0.349, 0.7726], ["O", 0.2104, 0.7776, 0.696], ["In", 0.5098, 0.177, 0.6629], ["Hf", 0.3666, 0.9006, 0.8292], ["Hf", 0.4514, 0.6286, 0.9316], ["O", 0.9408, 0.8517, 0.9029], ["Hf", 0.4094, 0.502, 0.718], ["O", 0.5655, 0.2707, 0.7521], ["O", 0.5584, 0.0474, 0.799], ["O", 0.1618, 0.3022, 0.9619], ["O", 0.4901, 0.0083, 0.6419], ["O", 0.3885, 0.2578, 0.8564], ["O", 0.2645, 0.0295, 0.7486], ["O", 0.1145, 0.7329, 0.9031], ["Hf", 0.2856, 0.6926, 0.7735], ["In", 0.332, 0.9804, 0.9399], ["O", 0.5884, 0.88, 0.6871], ["O", 0.591, 0.5603, 0.7429], ["In", 0.0012, 0.3107, 0.9396], ["Hf", 0.4181, 0.869, 0.7047], ["O", 0.5596, 0.6442, 0.8576], ["O", 0.1557, 0.8069, 0.9596], ["Hf", 0.2575, 0.2523, 0.9293], ["O", 0.1204, 0.6912, 0.7554], ["O", 0.8448, 0.8691, 0.6881], ["Hf", 0.7458, 0.7633, 0.8749], ["O", 0.1069, 0.0368, 0.7945], ["O", 0.6631, 0.3592, 0.6371], ["O", 0.6632, 0.316, 0.8691], ["Hf", 0.9711, 0.3232, 0.6654], ["In", 0.769, 0.714, 0.72], ["O", 0.8438, 0.6668, 0.9581], ["O", 0.3789, 0.6428, 0.696], ["O", 0.791, 0.2204, 0.6885], ["O", 0.2272, 0.7679, 0.8564], ["O", 0.3481, 0.6746, 0.6385], ["Hf", 0.9216, 0.1012, 0.8796], ["Hf", 0.5096, 0.3981, 0.7732], ["Hf", 0.6665, 0.0335, 0.9336], ["Hf", 0.1811, 0.1934, 0.662], ["O", 0.0068, 0.1742, 0.6818], ["Hf", 0.4128, 0.5627, 0.8289], ["O", 0.3073, 0.1423, 0.96], ["O", 0.7928, 0.9351, 0.8533], ["O", 0.3454, 0.6497, 0.9618], ["Hf", 0.0938, 0.8601, 0.7707], ["O", 0.2827, 0.8812, 0.7899], ["O", 0.4897, 0.074, 0.7077], ["Hf", 0.702, 0.2727, 0.7197], ["O", 0.3848, 0.7116, 0.9016], ["O", 0.0639, 0.2045, 0.7443], ["Hf", 0.5175, 0.698, 0.6612], ["O", 0.4719, 0.3089, 0.9155], ["O", 0.973, 0.9766, 0.9623], ["O", 0.6564, 0.6577, 0.9151], ["Hf", 0.458, 0.0618, 0.7619], ["Hf", 0.7712, 0.1219, 0.7869], ["Hf", 0.8318, 0.8397, 0.9383], ["O", 0.2185, 0.4984, 0.8503], ["O", 0.9723, 0.789, 0.7349], ["Hf", 0.2444, 0.1662, 0.8267], ["O", 0.9259, 0.7762, 0.7943], ["In", 0.6029, 0.2376, 0.8265], ["O", 0.6903, 0.1254, 0.7496], ["O", 0.8352, 0.6855, 0.638], ["O", 0.7993, 0.3025, 0.8107], ["Hf", 0.011, 0.6192, 0.7182], ["O", 0.5204, 0.0629, 0.9125], ["O", 0.1516, 0.3332, 0.6391], ["O", 0.0703, 0.1837, 0.9101], ["O", 0.7891, 0.9581, 0.7943], ["O", 0.5381, 0.531, 0.8036], ["O", 0.0237, 0.0049, 0.6385], ["O", 0.9831, 0.2437, 0.797], ["O", 0.3373, 0.3376, 0.7519], ["In", 0.1872, 0.1389, 0.7259], ["O", 0.0465, 0.476, 0.9102], ["Hf", 0.6387, 0.4646, 0.9349], ["O", 0.5146, 0.5086, 0.9606], ["Hf", 0.1026, 0.8658, 0.8743], ["O", 0.0613, 0.0858, 0.8503], ["O", 0.0046, 0.4854, 0.637], ["Hf", 0.997, 0.8502, 0.6659], ["O", 0.4966, 0.0585, 0.8533], ["O", 0.3969, 0.7287, 0.8122], ["O", 0.3427, 0.1895, 0.6402], ["O", 0.6665, 0.3514, 0.9621], ["O", 0.6734, 0.8471, 0.6379], ["Hf", 0.8527, 0.3779, 0.8847], ["Hf", 0.2026, 0.6133, 0.8825], ["O", 0.8187, 0.1573, 0.962], ["In", 0.1696, 0.6551, 0.6586], ["O", 0.3017, 0.3221, 0.6954], ["Hf", 0.011, 0.4012, 0.8261], ["O", 0.978, 0.5148, 0.8558], ["O", 0.9251, 0.2578, 0.8587], ["O", 0.229, 0.9768, 0.84], ["O", 0.3223, 0.4434, 0.9162], ["O", 0.6586, 0.8435, 0.9579], ["O", 0.5917, 0.6003, 0.6897], ["O", 0.269, 0.35, 0.809], ["O", 0.1381, 0.5114, 0.7929], ["O", 0.5025, 0.9864, 0.9627], ["Hf", 0.4591, 0.1711, 0.8846], ["O", 0.8416, 0.1687, 0.6372], ["Hf", 0.9996, 0.6285, 0.937], ["In", 0.7884, 0.0146, 0.6706], ["O", 0.6171, 0.353, 0.6908], ["O", 0.148, 0.0226, 0.6876], ["O", 0.8196, 0.2022, 0.9085], ["O", 0.4242, 0.8606, 0.7467]]}, "definitions": "The barrier for holes is the channel's valence edge less the insulator's, and that for electrons is the insulator's conduction edge less the channel's. By our own rule, the glass's valence edge passes over one filled level for every 20 anions, which in oxides usually puts it 0.2 to 0.7 eV under the highest, and with nitrogen can put it further. Its conduction edge passes over up to as many empty levels that are spread over fewer than ten atoms.", "run_times": ["r²SCAN and HSE06 on the channel's crystal (4 atoms): 11 s on 16 vCPUs (Intel Xeon).", "melt, quench and vibrations of the glass with PET-MAD, 6 runs (116 atoms): 917 to 993 s each on 4 vCPUs (Intel Xeon).", "r²SCAN relaxation of the glass in the DFT code, 6 runs (116 atoms): 308 to 1,742 s each on 16 vCPUs (AMD EPYC, Intel Xeon).", "levels of the glass in the DFT code, once with HSE06 and twice with dielectric-dependent PBE0, 6 runs (116 atoms): 641 to 808 s each on 16 vCPUs (AMD EPYC).", "melt and quench of the insulator on the channel with PET-MAD, 10 runs (293 atoms): 1,202 to 4,118 s each on 16 vCPUs (AMD EPYC).", "r²SCAN relaxation of the stack in the DFT code, 10 runs (383 atoms): 450 to 1,464 s each on 16 vCPUs (AMD EPYC, Intel Xeon)."]}